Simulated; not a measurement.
{"formula": "Ba2LaBiO6", "space_group": "C2/m", "property": "point defect", "of": {"defect": "O vacancy", "site": ["O", "4i", 0.266, 0, 0.1887]}, "method": {"name": "HSE06 supercell at one k-point, with the atoms held where r²SCAN left them after a search in PBEsol, and corrected for its size", "program": "VASP 6.6.1, with our DFT code for the band gap and the permittivities, and pydefect 0.10.1 for the correction", "known_error": "Seven anion vacancies' levels were 0.5 eV from measured ones on average."}, "notes": ["In such a compound of Bi, HSE06's gap may be too wide as well as too narrow, and the levels' depths err with it.", "The remaining notes are on the crystal's structure and ground state.", "The gap in r²SCAN is typically 20 to 30% too narrow, by our tests."], "caution": "Some of these results are doubtful; see the notes after them.", "structure": {"cell": {"a": 10.715, "b": 6.205, "c": 6.27, "beta": 125.11}, "sites": [["Ba", "4i", 0.2475, 0, 0.739], ["La", "2a", 0, 0, 0], ["Bi", "2d", 0, 0.5, 0.5], ["O", "4i", 0.266, 0, 0.1887], ["O", "8j", 0.043, 0.2613, 0.3099]], "relaxed_in": "r²SCAN", "starting_structure": "a calculated one from the Materials Project"}, "values": {"host_band_gap_eV": 3.5, "stable_charges": [2, 0], "further_charges_may_be_stable": true, "transition_levels": [{"charges": "+2/0", "above_valence_band_eV": 2.11, "below_conduction_band_eV": 1.39}]}, "ground_state": {"method": "r²SCAN", "program": "our DFT code", "energy_above_hull_meV_per_atom": 0, "magnetic_order": "none"}, "notes_on_the_results": {"notes": ["Charges from +2 to 0 were calculated, in a supercell of 60 atoms whose images lie 10.7 Å apart. There, at one mean-value k-point, away from Γ, VASP relaxed eight defect structures with PBEsol, and then, with r²SCAN, the best at each charge that the defect held. A relaxation stops, often at its first step in the second functional, once it is predicted to gain under 4 meV more in the first or 8 meV in the second, and that gain is counted. One that runs out of steps may have up to 50 meV left. The size correction (after Kumagai and Oba) uses a static permittivity of 19 to 29 by axis. Of two sites it is on the one that is lowest at a charge of +2, by 0.00 eV in PBEsol. Its other charges were started only there, and on another site its levels may differ.", "VASP then ran HSE06 on three of the defect's structures and on the perfect cell, with the atoms held. Those are the states that were stable in r²SCAN or might become so, and the hybrid hasn't tested any other charge. The valence-band top is the perfect cell's highest level, moved by r²SCAN's step from its k-point to the true top, and the gap of 3.5 eV is HSE06's by our DFT code. These values leave out spin–orbit coupling, which narrows the ground state's gap by 0.03 eV.", "As the Fermi level rises through the gap, the defect's charge goes from +2 to 0. (+2/0) lies 2.11 eV above the valence-band top and 1.39 eV below the conduction-band bottom. It takes more than one electron at once, but there the charge +1 lies 0.06 eV higher, so near that a negative U isn't shown. No negative state was found to be stable in the gap.", "Counting from the valence-band top, the study from r²SCAN's energies, in the same gap, has (+2/0) at 2.13 eV.", "At a charge of +2, its nearest Bi (at first 2.11 Å away) moves about 0.1 Å outwards, and its nearest La (at first 2.38 Å away) moves about 0.05 Å outwards. At a charge of 0, its nearest Bi (at first 2.11 Å away) moves about 0.2 Å inwards, and its nearest La (at first 2.38 Å away) moves about 0.1 Å outwards.", "At a charge of 0, HSE06 leaves a force of 0.9 eV/Å, net of any in the perfect cell, on an atom, so that state might gain up to some tenths of an eV by relaxing.", "No run was made at a negative charge, since the search stops where PBEsol shows no level of the defect's own for more electrons, so such a state isn't ruled out."]}, "run_times": {"this_property": ["Our DFT code, r²SCAN single point (10 atoms, 60 k-points): 8 s on 4 vCPUs (AMD EPYC).", "Our DFT code, HSE06 single point with band energies (10 atoms, 60 k-points, bands at 6 k-points): 86 s on 16 vCPUs (AMD EPYC).", "Our DFT code, r²SCAN single point with band energies (10 atoms, 5×5×5 k-mesh, bands at 4 k-points): 12 s on 4 vCPUs (AMD EPYC).", "Our DFT code, r²SCAN DFPT Γ-point phonons, permittivity and Born charges with their ground state (10 atoms, 96 k-points, further k-points of its own for the field's response): 30 s on 16 vCPUs (AMD EPYC).", "pydefect, finite-size charge corrections, 9 runs: 2 to 3 s each on 4 vCPUs, summing to 22 s.", "Its runs, timed or not, include those on the perfect crystal, and the semilocal search for the defect's structures."]}}